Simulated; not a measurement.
{"formula": "MnAlCr2Se6", "space_group": "R3", "property": "magnetic moments under pressure", "method": {"name": "r²SCAN, from cells of slightly less and more volume with the shape and atoms relaxed, at 0 K", "program": "dft", "known_error": "In our tests of r²SCAN on three strongly magnetic metals, the net moment's fall with pressure was within 12% of the measured one in two of them, but three times too small in YFe₂, and in 29 crystals whose d ln m/d ln V was 1 or more, another meta-GGA found no magnetic order in half, and typically differed by a factor of two in the rest."}, "notes": ["The remaining notes are on the crystal's structure and ground state.", "Without a U, r²SCAN can turn an insulating sulfide or selenide with moments into a metal, as r²SCAN did GaV₄S₈ in our tests, though most such metals had no gap in HSE06 either.", "r²SCAN can give a metal moments that are too large, or that the real one lacks, and can choose the wrong order."], "caution": "The crystal's structure or ground state is in some doubt; see the notes after the results.", "structure": {"cell": {"a": 6.416, "c": 17.237}, "sites": [["Mn", "3a", 0, 0, 0], ["Al", "3a", 0, 0, 0.4972], ["Cr", "3a", 0, 0, 0.1917], ["Cr", "3a", 0, 0, 0.6899], ["Se", "9b", 0.0267, 0.669, 0.2615], ["Se", "9b", 0.0229, 0.3536, 0.7635]], "relaxed_in": "r²SCAN", "starting_structure": "a calculated one from the Alexandria database"}, "values": {"log_moment_slope_with_log_volume": 0.59, "hydrostatic_bulk_modulus_GPa": 78.9}, "ground_state": {"method": "r²SCAN", "program": "dft", "energy_above_hull_meV_per_atom": 93, "magnetic_order": "ferromagnetic"}, "notes_on_the_results": {"notes": ["With 2% less and more volume (steps of 0.02 in ln V), and the shape and atoms relaxed, in the same magnetic order, the pressure changes by +1.65 and −1.51 GPa, which is a bulk modulus of 78.9 GPa. Each 1% of volume changes a by 0.32% and c by 0.35%.", "The integral of the spin density's size, which is 1.20 μB per atom, changes by −1.17% when squeezed and by +1.20% when stretched, so d ln m/d ln V is 0.59. The net moment doesn't change.", "The remaining notes are on the crystal's structure and ground state.", "The Mn ions lie on a symmetry axis and, by a rough count from the net moment, may have their d level partly filled, and no run started from a Jahn–Teller distortion that alternates from ion to ion. So r²SCAN could have missed a gap that needs such a distortion, or an order of the orbitals or charges."]}, "run_times": {"this_property": ["r²SCAN relaxation in a fixed cell, 5 runs (10 atoms, 448 k-points, spin-polarised): from 34 s (2 steps) to 82 s (5 steps) on 16 vCPUs (AMD EPYC), summing to 4.3 min."]}}